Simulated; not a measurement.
{"step": "Al(N(CH3)2)I* → AlI* + N(CH3)2*", "face": "θ-CuAl₂(101)", "about": "Part of a network of reactions for the thermal atomic layer deposition of CuAl2 on itself. The slab was cut from the crystal at rev-vdW-DF2's lattice (a = 6.044, c = 4.870 Å), and is 6.3 Å thick, with its lowest 42% of atoms held and Al and Cu outermost. In rev-vdW-DF2 its surface energy is 20% above that of the lowest face that was tried, (001), at chemical potentials midway between those of the film's equilibria with its two neighbouring solids. In rev-vdW-DF2's tests of this slab with Cl, CO and an adatom, a finer k-mesh than the energies' moved an energy of adsorption by up to 0.03 eV (2.5%), a wider cell (where the site was the same) by 0.01 eV (1.1%), and more held layers by 0.11 eV (10.4%), where the percentages are of those energies' mean size. By rev-vdW-DF2's static energies this ending would take up more Al even at the film's Al-poor limit, so a lone fragment here binds to a face that would probably be partly covered. The film is taken to be this form of the crystal, though it may grow in another, or be amorphous.", "method": "Plane-wave PAW DFT in our DFT code. rev-vdW-DF2 made the structures and vibrations, from starts that learned potentials proposed, and r²SCAN+rVV10, optB88-vdW and RPBE are single points on those structures. optB88-vdW is close kin to rev-vdW-DF2, so their agreement shows little, and RPBE has no dispersion, so it binds large fragments too weakly. A star marks what is adsorbed. Each fragment is alone in its cell on a clean face, where a film that grows is crowded and rough. Energies are electronic, with no zero-point energy unless they say so. The slab is Al48Cu24, with its lowest 30 atoms held, in a cell of 1.41 nm² by 22.5 Å, with a dipole correction. Its k-mesh is 2×2 shifted for structures and 3×3 shifted for energies, which are extrapolated from a Gaussian smearing of 0.2 eV. Each energy had a search for lower electronic states. rev-vdW-DF2's also tested for a magnet, and the other methods have spin only where it found one. Wavenumbers are with the slab held still, so by the reduced mass the stretch of a bond to one of its atoms is too low, by up to about half where that atom is much the lighter. Reactants and products are each at their lowest found, and apart, from runs that aren't among those timed here. Atoms count as bonded within 1.22 times the sum of their covalent radii plus 0.1 Å, and hollows of different stacking aren't told apart.", "search": "The learned potential PET-MAD began 18 scans and 40 guesses with the bonds half made, and refined the lowest, which it also tried at 24 other places. Another learned potential climbed from 32 copies of the lowest tops. DFT tried 3 of the lowest paths, and a lower one may exist. Moves between sites and conformers are taken to be faster than the step. One calculator jumped between all these structures, which is the likely cause of any warning on its trajectory's energy.", "known_errors": ["Against 15 barriers of small molecules on Ru, Rh, Ir and NiAl, derived from measurements (three are those of functionals that match molecular beams, one of them RPBE), the mean absolute error was 0.41 eV (46% of the mean size) in rev-vdW-DF2, 0.50 (55%) in r²SCAN+rVV10, 0.35 (39%) in optB88-vdW and 0.16 (18%) in RPBE. On average rev-vdW-DF2 put the 7 from the gas 0.56 eV (77%) too low, the 5 splittings on the surface 0.29 eV (31%) too low and the 3 recombinations 0.28 eV (22%) too high. In rev-vdW-DF2, 29 differences between them of over 0.2 eV (0.87 on average) were 58% off, and 86% had the right sign. So rev-vdW-DF2 missed our pass mark (0.2 eV and 25%, with differences under 50% off and 85% right in sign). RPBE met it. Trends between faces are barely tested. No measured case had a halogen, a precursor or a large ligand, or was on Mo or a silicide.", "In all 26 whole reactions that were checked against tabulated enthalpies (of metal halides, carbonyls and RuO₄), all four methods put the way from the gaseous precursor to the film too far uphill, by a mean 1.6 to 1.9 eV a molecule (47% to 57% of the mean size). Their spread doesn't show this error, and how it's shared among the steps is unknown.", "A random 162 steps were searched again on PET-MAD alone, about three times as hard and from another seed. In rev-vdW-DF2 its top was over 0.1 eV lower (about 14% of a typical barrier) in 24, and that much higher in 11. Only 10 of the lower ones were converged saddles that lead to the products, and those were at most 0.5 eV lower.", "As a test of the program alone, VASP made r²SCAN+rVV10 single points on the same structures for 1099 steps of smaller fragments without spin. Its barriers differed from our DFT code's by a mean 0.004 eV (0.6% of their mean size), and by at most 0.03."], "outcome": "The top is a saddle that was converged on DFT's forces, with a negative curvature along its mode. DFT relaxations from its two sides gave the structures before and after it. Those could stop at 0.05 eV/Å, so either may be a shelf and no true minimum.", "top_above_the_reactants_eV": {"rev-vdW-DF2": 0.66, "r²SCAN+rVV10": 0.83, "optB88-vdW": 0.69, "RPBE": 0.51, "range": "0.32 eV, 48% of their mean size (0.17 eV without RPBE)"}, "reaction_energy_eV": {"rev-vdW-DF2": 0.18, "r²SCAN+rVV10": 0.11, "optB88-vdW": 0.24, "RPBE": 0.04, "range": "0.20 eV, 140% of their mean size (0.13 eV without RPBE)", "signs": "agree"}, "rates": {"about": "By transition-state theory, at kT/h over the highest in free energy of the top and the two sides, with no tunnelling, diffusion or count of equivalent paths. Where two fragments meet, a constant is per site, and is to be multiplied by both coverages. The adsorbate's atoms vibrate harmonically on a rigid slab, with imaginary modes and those under 50 cm⁻¹ raised to that, which understates the entropy of what is loosely bound.", "°C": [200, 300, 400], "forward": {"rev-vdW-DF2_zero_point_change_to_the_top_eV": -0.04, "rev-vdW-DF2_prefactor_over_the_top_at_300_°C_per_s": "1.2e+13", "log10_rate_constant_per_s": {"rev-vdW-DF2": [6.4, 7.6, 8.5], "r²SCAN+rVV10": [4.6, 6.2, 7.2], "optB88-vdW": [6.2, 7.4, 8.3], "RPBE": [8.1, 9.0, 9.6], "range": [3.5, 2.8, 2.4], "range_without_RPBE": [1.8, 1.4, 1.3]}}, "backward": {"rev-vdW-DF2_zero_point_change_to_the_top_eV": -0.02, "rev-vdW-DF2_prefactor_over_the_top_at_300_°C_per_s": "6.1e+12", "log10_rate_constant_per_s": {"rev-vdW-DF2": [7.9, 8.8, 9.4], "r²SCAN+rVV10": [5.3, 6.6, 7.6], "optB88-vdW": [8.3, 9.1, 9.6], "RPBE": [8.0, 8.9, 9.5], "range": [3.0, 2.5, 2.0], "range_without_RPBE": [3.0, 2.5, 2.0]}}}, "in_rev-vdW-DF2": {"apart": {"Al(N(CH3)2)I*": "Al to 1 Al and 1 Cu; N to 1 Al", "AlI*": "Al to 5 Al and 1 Cu", "N(CH3)2*": "N to 1 Al and 1 Cu"}, "along_the_path": {"before": {"eV_against_the_top_on_the_structures_mesh": -0.39, "parting_Al1–N6_Å": 2.02, "bonded": "Al to 3 Al and 1 Cu; N to 1 Al"}, "top": {"eV_against_the_top_on_the_structures_mesh": 0.0, "parting_Al1–N6_Å": 2.95, "bonded": "Al to 5 Al and 1 Cu; N to 1 Al"}, "after": {"eV_against_the_top_on_the_structures_mesh": -0.02, "parting_Al1–N6_Å": 3.5, "bonded": "Al to 5 Al and 1 Cu; N to 1 Al"}}, "at_the_top": {"bonds_to_the_slab_Å": {"Al1–Cu(s)": [2.48], "Al1–Al(s)": [2.81, 2.88, 2.95, 2.99, 3.1], "N6–Al(s)": [1.84]}, "own_bonds_Å": {"C2–N6": 1.46, "N6–C7": 1.45, "Al1–I11": 2.55}, "bader_charge_e": -0.51, "bader_charges_e": {"Al1": 0.9, "C2": 0.33, "N6": -1.38, "C7": 0.33, "I11": -0.69}, "work_function_eV": {"clean": 4.6, "with_it": 4.69}, "d_band_centre_of_the_bonded_atoms_when_clean_eV": -3.3, "largest_move_of_a_slab_atom_Å": 0.49, "wavenumbers_cm-1": "34i 18 42 74 78 107 114 163 205 227 249 283 298 341 508 929 1033 1063 1106 1136 1223 1380 1401 1407 1420 1429 1449 2864 2875 2916 2924 2949 2960", "structure_Å": "Al1 0.00 0.00 1.08; C2 0.55 3.31 2.81; H3 -0.39 3.62 2.31; H4 0.28 2.76 3.73; H5 1.09 4.23 3.11; N6 1.36 2.48 1.93; C7 2.55 2.00 2.61; H8 3.10 1.28 1.98; H9 3.24 2.84 2.85; H10 2.29 1.50 3.56; I11 -0.36 -0.53 3.55; Al(s) 0.02 0.08 -1.91; Al(s) 1.06 -2.34 -0.67; Al(s) -1.88 1.55 -0.59; Cu(s) 2.05 -0.05 -0.31; Al(s) -2.12 -1.61 -0.03; Al(s) 1.03 2.43 0.12"}}, "run_times": ["a search for a fragment's poses with the learned potential PET-MAD (83 atoms): 743 s on 16 vCPUs (Intel Xeon).", "a search for a step's saddles with the learned potential PET-MAD (83 atoms): 475 s on 16 vCPUs (Intel Xeon).", "rev-vdW-DF2 search for a saddle and its ends in our DFT code, with the learned potential PET-MAD choosing the steps (83 atoms): 1,160 s on 16 vCPUs (Intel Xeon).", "rev-vdW-DF2 relaxation of a slab in our DFT code (72 atoms): 53 s on 16 vCPUs (Intel Xeon).", "rev-vdW-DF2 single point on a slab in our DFT code, with a search for lower electronic states, 3 runs (72 to 83 atoms): 18 to 276 s each on 16 vCPUs (AMD EPYC, Intel Xeon).", "r²SCAN+rVV10 single point on a slab in our DFT code, with a search for lower electronic states, 2 runs (72 to 83 atoms): 143 to 152 s each on 16 vCPUs (AMD EPYC, Intel Xeon).", "optB88-vdW single point on a slab in our DFT code, with a search for lower electronic states, 2 runs (72 to 83 atoms): 28 to 123 s each on 16 vCPUs (AMD EPYC, Intel Xeon).", "RPBE single point on a slab in our DFT code, with a search for lower electronic states, 2 runs (72 to 83 atoms): 21 to 34 s each on 16 vCPUs (AMD EPYC).", "searches for saddles and their ends with a learned potential, and not DFT (83 atoms): 31 s on one shared H100.", "rev-vdW-DF2 force constants of an adsorbate by finite differences in our DFT code, 2 runs (83 atoms): 616 to 916 s each on 16 vCPUs (AMD EPYC, Intel Xeon)."]}